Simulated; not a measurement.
{"formula": "Sr2Pd2Zn3", "space_group": "C2/m", "property": "relaxed structure and formation energy", "method": {"name": "r²SCAN", "program": "dft", "known_error": "On alloys and other crystals with few anions or none in our tests, it missed measured formation enthalpies by 0.05 eV per atom and volumes by 1.5% on average. Its competing phases and elements may have used any of our builds. Put on one zero, their energies agreed within 0.13 meV per atom in nine of ten, but about one magnetic run in fifty ended in another state."}, "notes": ["A learned potential took the relaxation's first steps, and DFT finished it. No distortion of lower symmetry was looked for, except any that an order of spins or orbitals brings, so the crystal may be unstable against one.", "The hull is built from a list of measured and predicted phases of these elements, in the same method. Most of those were relaxed by a learned potential and then loosely by DFT, which in a few left the potential's cell as it was.", "In our tests the cohesive energies of 22 transition metals missed by 0.4 eV per atom on average, and a compound carries its elements' errors in proportion.", "The states at the Fermi level are averaged over about 0.1 eV.", "A label such as Zn1 counts that element's sites, in the structure's order.", "The formation energy is relative to fcc Sr (ferromagnetic in r²SCAN, unlike the real metal; the moments lower that metal by about 8 meV per Sr atom), fcc Pd (ferromagnetic in r²SCAN, unlike the real metal; the moments lower that metal by about 10 meV per Pd atom) and hcp Zn.", "Our list of phases has no other structure of this formula, so none was compared."], "structure": {"cell": {"a": 10.99, "b": 4.128, "c": 7.546, "beta": 116.96}, "sites": [["Sr", "4i", 0.3656, 0, 0.2382], ["Pd", "4i", 0.3702, 0, 0.7982], ["Zn", "2a", 0, 0, 0], ["Zn", "4i", 0.1604, 0, 0.4338]], "relaxed_in": "r²SCAN", "before_relaxation": {"source": "a calculated one from the Alexandria database", "space_group": "C2/m", "cell": {"a": 11.031, "b": 4.19, "c": 7.564, "beta": 116.35}, "sites": [["Sr", "4i", 0.3644, 0, 0.2363], ["Pd", "4i", 0.3684, 0, 0.798], ["Zn", "2a", 0, 0, 0], ["Zn", "4i", 0.1568, 0, 0.434]]}}, "values": {"formation_energy_eV_per_atom": -0.523, "energy_above_hull_meV_per_atom": 3, "cohesive_energy_eV_per_atom": 2.84, "band_gap_eV": 0.0, "states_at_fermi_level_per_eV_per_atom": 0.44, "unenhanced_sommerfeld_coefficient_mJ_per_K2_per_mol_of_atoms": 1.04, "density_g_per_cm3": 6.36, "volume_Å3_per_atom": 21.8, "magnetic_order": "none", "dimensions_of_bonding": 3, "is_polar": false, "nearest_neighbours_Å": {"Pd–Zn": 2.58, "Sr–Pd": 3.04}, "neighbours": {"Sr": "4 Pd (1 at 3.04, 2 at 3.23 and 1 at 3.34 Å), 8 Zn at 3.21 to 3.58 Å and 3 Sr (1 at 3.71 and 2 at 3.92 Å)", "Pd": "5 Zn (2 at 2.58, 2 at 2.63 and 1 at 2.67 Å), 4 Sr (1 at 3.04, 2 at 3.23 and 1 at 3.34 Å) and 1 Pd at 3.09 Å", "Zn1": "4 Pd at 2.58 Å, 2 Zn at 2.93 Å and 6 Sr (4 at 3.48 and 2 at 3.58 Å) [distorted icosahedron]", "Zn2": "3 Pd (2 at 2.63 and 1 at 2.67 Å), 3 Zn (2 at 2.71 and 1 at 2.93 Å) and 5 Sr (1 at 3.21, 2 at 3.33 and 2 at 3.55 Å)"}, "lowest_mixture_of_other_formulas": [{"formula": "SrPdZn", "space_group": "P6_3/mmc", "share_of_atoms": 0.714, "formation_energy_eV_per_atom": -0.573, "structure_is_from": "Alexandria"}, {"formula": "SrZn5", "space_group": "Pnma", "share_of_atoms": 0.143, "formation_energy_eV_per_atom": -0.26, "structure_is_from": "the Materials Project"}, {"formula": "SrPd2Zn3", "space_group": "P6/mmm", "share_of_atoms": 0.143, "formation_energy_eV_per_atom": -0.558, "structure_is_from": "OQMD"}], "energy_above_that_mixture_meV_per_atom": 3}, "notes_on_the_results": {"notes": ["The relaxed crystal is itself among the listed phases, one from Alexandria.", "No lower state came from starting with parallel spins."]}, "run_times": {"relaxation_and_ground_state": ["The learned potential PET-MAD, first guess at the structure, which DFT may not use (7 atoms): 14 s on 4 vCPUs (AMD EPYC).", "r²SCAN single point, 4 runs (7 atoms): from 9 s (240 k-points, light settings) to 20 s (240 k-points, spin-polarised, light settings) on 4 vCPUs (AMD EPYC), summing to 62 s.", "r²SCAN single point (7 atoms, 672 k-points): 10 s on 16 vCPUs (AMD EPYC).", "r²SCAN relaxation (7 atoms, 240 k-points, 5 steps): 10 s on 16 vCPUs (AMD EPYC).", "r²SCAN single point with band energies (7 atoms, 288 k-points, bands at 386 k-points): 14 s on 16 vCPUs (AMD EPYC).", "Together these used 14 vCPU-minutes."]}}